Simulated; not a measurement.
{"formula": "Ba5LaO6", "space_group": "C2/m", "property": "surface energy and work function", "of": {"face": "(1 0 -1)", "termination": "O, with Ba5LaO4 at 0.21 Å beneath it as cut"}, "method": {"name": "r²SCAN on a slab", "program": "dft", "known_error": "In our r²SCAN tests, work functions were 0.2 eV too low on average and up to 0.7 (37 faces of 16 crystals), and five elements' mean surface energies within 21% of measurement; compounds' are untested."}, "notes": ["The surface stress is rough: in our test on one face of a metal, it went from 0.8 to 1.9 N/m with the mesh and the thickness.", "The cut breaks 11.1 Ba–O (2.73 to 2.94 Å) and 2.2 La–O (2.52 Å) bonds per nm², for the two new faces together.", "The slab is bare and stoichiometric. A learned potential (PET-OMat) chose its cut and starting positions, from which r²SCAN relaxed it. A reconstruction may have been missed, and no other thickness was tried."], "caution": "Some of these results are doubtful; see the notes after them.", "values": {"surface_energy_J_per_m2": 0.41, "work_function_eV": null, "tensile_surface_stress_averaged_over_directions_N_per_m": 1.7, "outer_atoms_move_out_from_slab_middle_A": {"O": -0.36}}, "structure": {"cell": {"a": 6.696, "b": 11.609, "c": 6.677, "beta": 109.42}, "sites": [["Ba", "2a", 0, 0, 0], ["Ba", "4g", 0, 0.3332, 0], ["Ba", "4h", 0, 0.1669, 0.5], ["La", "2d", 0, 0.5, 0.5], ["O", "4i", 0.2747, 0, 0.7366], ["O", "8j", 0.229, 0.3484, 0.7311]], "relaxed_in": "r²SCAN", "starting_structure": "a guess, made by putting other elements into another crystal's structure, and relaxing or resizing it with learned potentials", "slab": {"atoms": 48, "thickness_A": 10.9, "surface_cell": {"a": 7.73, "b": 11.61, "gamma": 90.0}}}, "ground_state": {"method": "r²SCAN", "program": "dft", "energy_above_hull_meV_per_atom": 8, "magnetic_order": "none"}, "notes_on_the_results": {"notes": ["Those differ slightly, which adds to the error of any difference between the runs, and can by itself fail a check.", "The slab holds its electrons so weakly that some spill across the vacuum. So its levels are unreliable, and aren't given as values.", "The remaining notes are on the crystal's structure and ground state.", "The ground state's Fermi level lies about 0.7 eV above a gap of about 2.4 eV, with 1 electron between them for every 12 atoms."]}, "run_times": {"this_property": ["The learned potential PET-OMat, first guess at the structure, which DFT may not use (12 atoms): 8 s on 4 vCPUs (Intel Xeon).", "The learned potential PET-OMat, screening and relaxations of candidate slabs, 3 runs (at most 112 atoms): from 51 s (1 face) to 5.8 min (17 faces) on 16 vCPUs (AMD EPYC), summing to 7.9 min.", "r²SCAN relaxation in a fixed cell, 3 runs (48 atoms, cell with vacuum, 6 steps): from 58 s to 2.8 min (both of those: 20 k-points) on 16 vCPUs, summing to 5.7 min.", "r²SCAN single point, 2 runs (48 atoms, 35 k-points, cell with vacuum): 1.8 to 1.9 min each on 16 vCPUs (AMD EPYC).", "r²SCAN single point, 4 runs: from 38 s (12 atoms, 840 k-points) to 96 s (24 atoms, 495 k-points) on 16 vCPUs (AMD EPYC), summing to 4.5 min.", "Together these used 5.8 vCPU-hours.", "These runs were for 3 cuts of its faces together."]}}